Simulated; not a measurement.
{"formula": "Si", "space_group": "Fd-3m", "property": "a dopant's or impurity's charge states, levels and formation energy", "of": {"defect": "N on Si's site"}, "series": ["Guests on Si's site in Si (Fd-3m)", "N on Si's site in different crystals"], "results": {"r²SCAN": {"method": {"name": "r²SCAN supercell at one k-point, searched from several starting structures in PBEsol, corrected for its size, and set against HSE06's band edges, with the energies of the states that are stable or nearly so from a larger supercell of 128 atoms at four k-points", "program": "VASP 6.6.1 for the supercells and the alignment of the band edges, and our DFT code for the host's permittivities, gap in HSE06 and competing phases, with our own scripts for the search, the relaxations and the size correction", "known_error": "As it's run here, 16 levels of single donors were 0.12 eV from measured ones on average, or 39% of their mean depth. It gave no value for 4 more, which may be the harder ones. The tests of the method as it's run here weren't blind: the calculation, and our rules for which values count, were refined after results on those cases had been seen, though nothing was fitted to them. With earlier builds and no larger supercell, a blind test missed our pass mark on 20 donors, whose depths were 0.15 eV from measured ones on average (75% of the mean depth). Formation energies were checked only for 8 interstitial 3d metals in Si, and were 0.43 eV (16%) from measured ones on average, and mostly too low.", "formation_energies": "They are VASP's, all raised by 0.09 eV, which is our DFT code's difference from it on single points at a charge of 0, each with its own elements. That is because VASP's PAW files here are lighter."}, "values": {"host_band_gap_in_HSE06_eV": 1.14, "stable_charges": [0, -1], "further_charges_may_be_stable": true, "transition_levels": [{"charges": "0/-1", "above_valence_band_eV": 0.96, "below_conduction_band_eV": 0.18}], "formation_energy_with_fermi_level_at_valence_band_top_eV": {"0": 3.82, "-1": 4.78}, "formation_energy_with_fermi_level_in_mid_gap_eV": 3.82, "growth_for_these_energies": {"favours_the_defect": "most", "chemical_potentials_from_elements_at_0_K_eV": {"N": -2.23, "Si": 0.0}, "in_equilibrium_with": ["solid Si₃N₄ from the Materials Project"]}, "unpaired_electrons": {"0": 1, "-1": 0}}, "bader_charges": {"method": "Bader's partition of r²SCAN's density in our DFT code, on VASP's structures and spins, in units of e. They are usually much smaller than formal charges.", "doubt": "For this defect, or for many in silicon, our DFT code warned of the partition, or left some electrons in basins without a nucleus. So all these charges may be far off.", "by_the_cell's_charge": {"+1": {"guest": -2.08, "atom_that_it_replaces": 0.0, "nearest_neighbours": [{"element": "Si", "count": 4, "mean_charge": 0.44, "in_the_perfect_crystal": 0.0}]}, "0": {"guest": -2.21, "atom_that_it_replaces": 0.0, "nearest_neighbours": [{"element": "Si", "count": 3, "mean_charge": 0.73, "in_the_perfect_crystal": 0.0}]}, "−1": {"guest": -2.25, "atom_that_it_replaces": 0.0, "nearest_neighbours": [{"element": "Si", "count": 3, "mean_charge": 0.75, "in_the_perfect_crystal": 0.0}]}}}, "second_code": {"method": "Our DFT code repeated the stable states in r²SCAN as single points on VASP's structures and spins, with its own PAW files and its own energies of the elements. It then searched each for a lower electronic state, with the spin free and the atoms held. The structures, the band edges, any change in a larger supercell and any hydrogen-like estimate are taken from the first calculation, so those aren't checked.", "levels_above_valence_band": {"(0/−1)": {"VASP_eV": 0.96, "dft_eV": 0.95, "difference_as_percent_of_the_gap": -0.8}}, "formation_energy_from_the_elements_in_mid_gap": {"VASP_eV": 1.49, "dft_eV": 1.58, "difference_as_percent": 6.2}, "search_by_charge": {"+1": "It found no state more than 0.05 eV lower.", "0": "It found no state more than 0.05 eV lower.", "−1": "It found no state more than 0.05 eV lower."}}, "g0w0": {"method": "Our DFT code ran G₀W₀ from r²SCAN, without spin–orbit coupling, on the host's own cell, with a k-mesh of 5×5×5, and on the defect's closed shells, with the supercell's 54 sites and one k-point. A closed shell's quasiparticle gives the level with the atoms held, and our own code corrects that for the cell's size, taking its charge as a point. VASP's energy of the relaxation that follows is added where an electron leaves, and subtracted where one arrives. A level that takes several electrons at once is the mean of its steps. These levels weren't converged in the cell's size or checked against measurements, and a d or f level can depend strongly on the functional from which G₀W₀ starts.", "host's_gap_eV": 1.29, "levels": {"(0/−1)": {"r²SCAN's_level_as_percent_of_HSE06's_gap": 84, "G₀W₀'s_level_above_its_valence_band_eV": 1.03, "as_percent_of_its_gap": 80, "steps": [{"from_charge": -1, "to_charge": 0, "G₀W₀'s_level_with_the_atoms_held_eV": 0.83, "r²SCAN's_relaxation_energy_eV": 0.13, "change_in_a_larger_supercell_eV": 0.06}]}}}}, "HSE06": {"method": {"name": "HSE06 supercell at one k-point, with the atoms relaxed from where r²SCAN left them after a search in PBEsol, and corrected for its size, with r²SCAN's changes of energy in a larger supercell of 128 atoms at four k-points", "program": "Our DFT code, after the semilocal runs in VASP 6.6.1, with our own scripts for the search, the relaxations and the size correction", "known_error": "As it's run here, 19 levels of single donors were 0.10 eV from measured ones on average, or 32% of their mean depth. It gave no value for 1 more, which may be the harder ones. The tests of the method as it's run here weren't blind: the calculation, and our rules for which values count, were refined after results on those cases had been seen, though nothing was fitted to them. With an earlier build of VASP, no larger supercell and the atoms held, a blind test missed our pass mark on 20 donors, whose depths were 0.13 eV from measured ones on average (59% of the mean depth)."}, "values": {"host_band_gap_eV": 1.14, "stable_charges": [1, 0, -1], "transition_levels": [{"charges": "+1/0", "above_valence_band_eV": 0.38, "below_conduction_band_eV": 0.76}, {"charges": "0/-1", "above_valence_band_eV": 0.92, "below_conduction_band_eV": 0.22}], "capture_of_a_carrier": {"check_of_the_relaxation_energy": {"method": "r²SCAN in VASP, on its own structures, corrected for each cell's size", "in_the_first_supercell_at_one_k_point_eV": 0.29, "in_128_atoms_with_four_k_points_eV": 0.29}, "charge_before": 1, "captures": "electron", "zero_phonon_line_eV": 0.76, "relaxation_energy_eV": 0.28, "mean_phonon_energy_meV": 21, "huang_rhys_factor": 13.7, "classical_barrier_to_nonradiative_capture_eV": 0.2, "emission_peak_if_radiative_eV": 0.48, "emission_width_at_300_K_eV": 0.29}}}, "DD-RSH-CAM": {"method": {"name": "DD-RSH-CAM supercell at one k-point, with the atoms relaxed from where r²SCAN left them after a search in PBEsol, and corrected for its size, with r²SCAN's changes of energy in a larger supercell of 128 atoms at four k-points", "program": "Our DFT code, after the semilocal runs in VASP 6.6.1, with our own scripts for the search, the relaxations and the size correction", "known_error": "As it's run here, 20 levels of single donors were 0.15 eV from measured ones on average, or 50% of their mean depth, and mostly too deep. The tests of the method as it's run here weren't blind: the calculation, and our rules for which values count, were refined after results on those cases had been seen, though nothing was fitted to them. With an earlier build of VASP, no larger supercell and the atoms held, a blind test missed our pass mark on 17 donors, whose depths were 0.19 eV from measured ones on average (79% of the mean depth)."}, "values": {"host_band_gap_eV": 1.09, "stable_charges": [1, 0, -1], "transition_levels": [{"charges": "+1/0", "above_valence_band_eV": 0.31, "below_conduction_band_eV": 0.78}, {"charges": "0/-1", "above_valence_band_eV": 0.82, "below_conduction_band_eV": 0.26}]}}}, "formation_energy_from_the_elements_in_mid_gap": {"about": "The guest comes from its element at 0 K, and any atom that it replaces returns to its own, so no compound limits their chemical potentials. The Fermi level is in the middle of HSE06's gap, and each method has its own lowest charge there. The elements have r²SCAN's structures and magnetic orders in each method, but for weak moments and moves worth under 0.05 eV, and any change that r²SCAN found in a larger supercell is added in each. Unless it's noted otherwise, the r²SCAN and rev-vdW-DF2 values are VASP's, shifted by our DFT code's difference from it on single points in r²SCAN. The HSE06 value comes from the same code and supercells as its levels, with no dispersion forces. The rev-vdW-DF2 value comes from single points in VASP on r²SCAN's structures and spins, at each charge within 0.5 eV of the lowest in r²SCAN. HSE06's and rev-vdW-DF2's formation energies haven't been checked against measurements.", "r²SCAN": {"program": "VASP, shifted towards our DFT code", "charge": 0, "energy_eV": 1.58}, "HSE06": {"program": "our DFT code", "charge": 0, "energy_eV": 1.89, "by_charge_with_fermi_level_at_valence_band_top_eV": {"+1": 1.51, "0": 1.89, "−1": 2.81}}, "rev-vdW-DF2": {"program": "VASP, shifted towards our DFT code", "charge": 0, "energy_eV": 1.32}, "agreement": {"on_the_sign": "they agree", "spread_eV": 0.57, "spread_as_percent_of_the_mean_size": 36}}, "explaining_quantities": {"about": "These are for the first supercell, and the charges that came out stable, except those whose energy is only an estimate. Each functional relaxes from the last one's structure, and stops once it's predicted to gain under 8 meV more (16 in r²SCAN, after its first step), so distances may be a few hundredths of an Å off its own minimum, or still the last one's. One k-point can split bonds that should be equal, by as much as 6% for a soft centre in a narrow gap, and so a splitting of that size doesn't show a real distortion. A guest's move off its site may be false too. Orbitals are Kohn–Sham ones at the supercell's one k-point, which misses the band edges, and count from that functional's own valence-band top with no correction for the cell's charge, so they aren't transition levels. The nearest atoms needn't all be bonded.", "host_band_edges_on_r²SCAN's_structure_with_the_mean_potentials_aligned": {"r²SCAN": {"valence_band_top_eV": 0.0, "conduction_band_bottom_eV": 0.79}, "HSE06": {"valence_band_top_eV": -0.26, "conduction_band_bottom_eV": 0.88}}, "host_static_permittivity_in_r²SCAN_principal_values": [11.7, 11.7, 11.7], "r²SCAN": {"moments_and_shares": "within VASP's atomic spheres", "nearest_atoms_of_the_replaced_atom_Å": {"Si": [2.35, 2.35, 2.36, 2.36]}, "by_charge": {"+1": {"is_settled": false, "no_atom_moved_in_this_functional": true, "nearest_atoms_Å": {"Si": [2.05, 2.05, 2.06, 2.07]}, "guest_off_its_site_Å": 0.0, "largest_move_of_a_host_atom_Å": 0.31, "the_cell's_moment_μB": 0, "highest_filled_orbital": {"eV": -0.21, "percent_on_the_guest": 1}, "lowest_empty_orbital": {"eV": 0.32, "percent_on_the_guest": 21}}, "0": {"nearest_atoms_Å": {"Si": [1.87, 1.88, 1.89, 3.02]}, "largest_move_of_a_host_atom_Å": 0.38, "the_cell's_moment_μB": 1, "moment_on_the_guest_μB": 0.06, "highest_filled_orbital": {"eV": -0.06, "percent_on_the_guest": 5}, "lowest_empty_orbital": {"eV": 0.7, "percent_on_the_guest": 17}}, "-1": {"nearest_atoms_Å": {"Si": [1.85, 1.86, 1.87, 2.93]}, "largest_move_of_a_host_atom_Å": 0.39, "the_cell's_moment_μB": 0, "highest_filled_orbital": {"eV": 0.33, "percent_on_the_guest": 18}, "lowest_empty_orbital": {"eV": 1.22, "percent_on_the_guest": 6}}}}, "HSE06": {"moments_and_shares": "Hirshfeld's and Voronoi's, in our DFT code", "nearest_atoms_of_the_replaced_atom_Å": {"Si": [2.35, 2.35, 2.36, 2.36]}, "by_charge": {"+1": {"no_atom_moved_in_this_functional": true, "nearest_atoms_Å": {"Si": [2.05, 2.05, 2.06, 2.07]}, "guest_off_its_site_Å": 0.0, "largest_move_of_a_host_atom_Å": 0.31, "the_cell's_moment_μB": 0, "highest_filled_orbital": {"eV": -0.28, "percent_on_the_guest": 1}, "lowest_empty_orbital": {"eV": 0.78, "percent_on_the_guest": 11}}, "0": {"nearest_atoms_Å": {"Si": [1.86, 1.88, 1.88, 3.03]}, "largest_move_of_a_host_atom_Å": 0.38, "the_cell's_moment_μB": 1, "moment_on_the_guest_μB": 0.07, "highest_filled_orbital": {"eV": -0.05, "percent_on_the_guest": 6}, "lowest_empty_orbital": {"eV": 1.08, "percent_on_the_guest": 8}}, "-1": {"nearest_atoms_Å": {"Si": [1.84, 1.86, 1.86, 2.92]}, "largest_move_of_a_host_atom_Å": 0.39, "the_cell's_moment_μB": 0, "highest_filled_orbital": {"eV": 0.34, "percent_on_the_guest": 10}, "lowest_empty_orbital": {"eV": 1.6, "percent_on_the_guest": 3}}}}, "DD-RSH-CAM": {"moments_and_shares": "Hirshfeld's and Voronoi's, in our DFT code", "nearest_atoms_of_the_replaced_atom_Å": {"Si": [2.35, 2.35, 2.36, 2.36]}, "by_charge": {"+1": {"no_atom_moved_in_this_functional": true, "nearest_atoms_Å": {"Si": [2.05, 2.05, 2.06, 2.07]}, "guest_off_its_site_Å": 0.0, "largest_move_of_a_host_atom_Å": 0.31, "the_cell's_moment_μB": 0, "highest_filled_orbital": {"eV": -0.25, "percent_on_the_guest": 1}, "lowest_empty_orbital": {"eV": 0.7, "percent_on_the_guest": 10}}, "0": {"nearest_atoms_Å": {"Si": [1.86, 1.87, 1.88, 3.01]}, "largest_move_of_a_host_atom_Å": 0.38, "the_cell's_moment_μB": 1, "moment_on_the_guest_μB": 0.08, "highest_filled_orbital": {"eV": -0.06, "percent_on_the_guest": 6}, "lowest_empty_orbital": {"eV": 0.97, "percent_on_the_guest": 8}}, "-1": {"nearest_atoms_Å": {"Si": [1.84, 1.85, 1.86, 2.9]}, "largest_move_of_a_host_atom_Å": 0.4, "the_cell's_moment_μB": 0, "highest_filled_orbital": {"eV": 0.26, "percent_on_the_guest": 9}, "lowest_empty_orbital": {"eV": 1.53, "percent_on_the_guest": 3}}}}}, "structure": {"host": {"relaxed_in": "r²SCAN", "relaxed_by": "our DFT code", "origin_choice": 2, "cell": {"a": 5.444}, "sites": [["Si", "8a", 0.125, 0.125, 0.125]], "starting_structure": "a measured one from the Crystallography Open Database"}, "defect_in_r²SCAN": {"supercell_vectors_Å": [[8.167, -8.167, 0.0], [8.167, 0.0, 8.167], [0.0, -8.167, 8.167]], "the_16_nearest_atoms_from_the_guest_by_charge_Å": {"+1, not settled": [["Si", -1.19, 1.19, 1.17], ["Si", 1.19, -1.19, 1.18], ["Si", 1.19, 1.19, -1.2], ["Si", -1.19, -1.19, -1.2], ["Si", 2.67, -2.67, -0.03], ["Si", 2.67, -0.03, -2.68], ["Si", -0.03, 2.67, -2.68], ["Si", 0.02, -2.67, -2.68], ["Si", 2.68, 0.02, 2.67], ["Si", -0.02, -2.68, 2.67], ["Si", 2.67, 2.68, 0.02], ["Si", -2.67, 2.68, -0.03], ["Si", -2.68, -0.01, 2.67], ["Si", 0.02, 2.68, 2.67], ["Si", -2.68, 0.03, -2.68], ["Si", -2.68, -2.68, 0.02]], "0": [["Si", 0.95, -0.95, 1.3], ["Si", -1.32, -0.94, -0.96], ["Si", 0.94, 1.33, -0.96], ["Si", -1.75, 1.76, 1.72], ["Si", 2.43, -2.43, 0.21], ["Si", -0.23, -2.42, -2.44], ["Si", 2.43, 0.23, -2.44], ["Si", -0.27, -2.38, 2.89], ["Si", 2.38, 0.27, 2.89], ["Si", -2.89, 0.29, -2.38], ["Si", -2.9, -2.38, 0.26], ["Si", 2.38, 2.9, 0.27], ["Si", -0.29, 2.89, -2.38], ["Si", 3.84, -1.11, -1.14], ["Si", 1.12, -3.84, -1.14], ["Si", 1.12, -1.11, -3.87]], "-1": [["Si", 0.91, -0.9, 1.33], ["Si", -1.36, -0.88, -0.92], ["Si", 0.88, 1.38, -0.91], ["Si", -1.69, 1.73, 1.64], ["Si", 2.38, -2.37, 0.27], ["Si", -0.29, -2.36, -2.4], ["Si", 2.37, 0.32, -2.4], ["Si", -0.32, -2.31, 2.94], ["Si", 2.31, 0.33, 2.93], ["Si", -2.95, -2.3, 0.31], ["Si", -2.94, 0.35, -2.32], ["Si", 2.31, 2.96, 0.32], ["Si", -0.34, 2.96, -2.32], ["Si", 1.07, -3.77, -1.1], ["Si", 3.78, -1.05, -1.1], ["Si", 1.06, -1.04, -3.81]]}}}, "notes": {"on all the methods": ["Charges from +1 to −1 were calculated, in a supercell of 54 atoms whose images lie 11.5 Å apart. There, at one mean-value k-point, away from Γ, VASP relaxed 44 defect structures with PBEsol, and then, with r²SCAN, the best at each charge that the defect held. A relaxation stops, often at its first step in the second functional, once it is predicted to gain under 4 meV more in the first or 8 meV in the second (16 after its first step), and that gain is counted. One that runs out of steps may have up to 50 meV left. The size correction (after Kumagai and Oba) uses a static permittivity of 11.7. Of the structures in PBEsol, 28 began from random distortions, at charges of +1, 0 and −1. Where PBEsol left other forms near the best there, the lowest few were relaxed in r²SCAN too. Next, three in PBEsol began from the best structure of a nearby charge. Of the forms from PBEsol, the best with the guest on its site was also relaxed in r²SCAN, however high it lay, at −1. That stage found no clearly lower state that is counted. Since the first supercell's size can decide between close structures, one more of them, at a charge of 0, was relaxed in r²SCAN in a larger one too. No clearly lower state came of that.", "Only the nearest neighbours are listed, so longer bonds may be left out.", "Every value leaves out spin–orbit coupling, which in r²SCAN narrows the host's gap by 0.02 eV (2%).", "The host was relaxed with its symmetry kept. On a coarser k-mesh that both codes took, VASP's gap with the supercell's PAW files differs from our DFT code's in HSE06 by +0.010 eV (+0.9%), and in DD-RSH-CAM by +0.034 eV (+3.1%).", "DD-RSH-CAM's share of exact exchange comes from the electronic permittivity in r²SCAN, and wasn't made self-consistent. Fitted to the screening in the random-phase approximation on r²SCAN's bands, its inverse range is 1.23 Å⁻¹.", "The search can still miss a lower structure. In 91 settled defects of a random sample, twelve further random starting structures at each charge that they held lowered the least energy at some Fermi level by over 0.1 eV in 11, in r²SCAN's first supercell. The median of those falls was 0.4 eV (17% of the gap), and the largest 1.9 eV. Counting unstable charges too, 27 of 424 states fell by over 0.1 eV. This record's values include no such further random structures.", "To scale any error here, 0.1 eV is 8.8% of this crystal's gap in HSE06. The tests and other runs of ours that the methods' notes cite mostly used earlier builds of the programs."], "on r²SCAN": ["Aligned by the mean electrostatic potential, HSE06's valence-band top lies 0.26 eV below r²SCAN's, and its conduction-band bottom 0.09 eV above r²SCAN's, whose gap is 0.79 eV with the supercell's settings. Unless it is said below, a deep level stays put while those edges move, so its depth changes by that edge's shift.", "With r²SCAN, VASP also relaxed the states that are stable or nearly so in a larger supercell, of 128 atoms whose images lie 15.4 Å apart, and corrected them likewise. That changed their energies by −0.27 eV at +1, −0.13 eV at 0 and −0.06 eV at −1. In that cell they and the perfect crystal were last relaxed with four k-points in place of one, which by itself changed their energies by up to 0.08 eV. The results include those changes, while the structures and the relaxation that follows a capture are the first cell's. Any other charge takes the change of the nearest one that was repeated. Counting from the valence-band top, the first cell alone gave (+1/0) at 0.18 eV; (0/−1) at 0.90 eV. Not all of that is settled. A still larger cell might move (+1/0) and the formation energy by up to as much again, either way.", "It isn't clear whether one of its orbitals shifts with a band edge from r²SCAN to HSE06, which leaves its donor level (between 0.81 and 1.14 eV below the conduction-band bottom) unsettled.", "At a charge of +1, it has 4 Si at 2.06 Å, where Si had 4 Si at 2.36 Å. At a charge of 0, with one unpaired electron and 55% of the atoms' spin on one Si, it has 3 Si at 1.88 Å, where Si had 4 Si at 2.36 Å (of which 1 Si is now 3.02 Å away), and lies 0.5 Å off the site. At a charge of −1, it has 3 Si at 1.86 Å, where Si had 4 Si at 2.36 Å (of which 1 Si is now 2.93 Å away), and lies 0.6 Å off the site.", "At a charge of +1 the defect can capture an electron from the conduction-band bottom, which frees 0.81 eV. Its luminescence isn't settled, since its level (+1/0) turns on whether one of its orbitals moves with a band edge, which is in doubt, so these numbers are only for information. The atoms then move, by 3.9 amu^½ Å in mass-weighted distance, and give 0.29 eV to phonons, so the emission peaks at 0.52 eV. By the forces that set off that motion, the phonons' mean energy is 20 meV, and so the Huang–Rhys factor is 15. That makes the band 0.18 eV wide at half its height in the cold, and 0.30 eV at 300 K. The two states' parabolas cross 0.23 eV up, which is the classical barrier to capture without light. Any error in HSE06's gap passes into these energies. The two charges' structures weren't found in matching places and orientations, and copies that are alike in the crystal can differ in energy in this supercell at its one k-point. So the final state was relaxed again from its copy nearest the initial structure, and ended 0.07 eV higher. The relaxation above is to the state as first found, and is unsure by at least that difference, which is 23% of it.", "The energy at a charge of +1 turns on whether one of its orbitals shifts with a band edge from r²SCAN to HSE06, so neither that nor its levels are settled. Whether a charge more positive than 0 is stable isn't known, since that turns on an energy that this method can't give.", "These numbers aren't settled, and are only for information. With the Fermi level at the valence-band top, the formation energy came out at 3.48 eV at a charge of +1. Counted from the valence-band top, the runs put the level (+1/0) at 0.33 eV.", "N₂ is taken as no richer than at 1000 K and 1 bar, and all else is at 0 K.", "The chemical potentials rest on energies at 0 K in r²SCAN, by our DFT code, of the elements, the host and any competing phases, each relaxed within its symmetry and searched for lower magnetic states in small cells. Those phases were picked from lists of known and predicted crystals by earlier calculations and learned potentials' estimates, so one may have been missed. Unmeasured cells that seem to be only the host with a little of the guest weren't counted."], "on HSE06": ["Our DFT code then relaxed the perfect cell and four of the defect's structures in HSE06, on the same lattice. The perfect cell's atoms hardly moved. The valence-band top is the perfect cell's highest level, moved by HSE06's step from its k-point to the true top, and the gap of 1.1 eV is HSE06's by our DFT code.", "At each structure's end our DFT code searched for a lower electronic state, with the net spin free. The atoms were held in that search, so it can miss a state that is lower only once they have moved. For the states that count it found none more than 0.03 eV lower.", "With r²SCAN, VASP also relaxed the states that are stable or nearly so in a larger supercell, of 128 atoms whose images lie 15.4 Å apart, and corrected them likewise. That changed their energies by −0.27 eV at +1, −0.13 eV at 0 and −0.06 eV at −1. In that cell they and the perfect crystal were last relaxed with four k-points in place of one, which by itself changed their energies by up to 0.08 eV. HSE06 wasn't run in that cell, and its energies at those charges are given the same changes. A still larger cell might move a level by up to as much again, either way. Any other charge takes the change of the nearest one that was repeated.", "As the Fermi level rises through the gap, the defect's charge goes from +1 to 0, then −1. (+1/0) lies 0.38 eV above the valence-band top and 0.76 eV below the conduction-band bottom. (0/−1) lies 0.92 eV above the valence-band top and 0.22 eV below the conduction-band bottom.", "Counting from the valence-band top, the study from r²SCAN's energies, in the same gap, has (+1/0) at 0.33 eV; (0/−1) at 0.96 eV. Not all of that study's levels are settled.", "At a charge of +1, it has 4 Si at 2.06 Å, where Si had 4 Si at 2.36 Å. At a charge of 0, with one unpaired electron and 45% of the atoms' spin on one Si, it has 3 Si at 1.87 Å, where Si had 4 Si at 2.36 Å (of which 1 Si is now 3.03 Å away), and lies 0.5 Å off the site. At a charge of −1, it has 3 Si at 1.85 Å, where Si had 4 Si at 2.36 Å (of which 1 Si is now 2.92 Å away), and lies 0.6 Å off the site.", "The defect's own relaxation in HSE06 gained 0.00 eV at +1, 0.00 eV at 0 and 0.01 eV at −1.", "At a charge of +1 the defect can capture an electron from the conduction-band bottom, which frees 0.76 eV. The atoms then move, by 4.0 amu^½ Å in mass-weighted distance, and give 0.28 eV to phonons, so the emission peaks at 0.48 eV. By the forces that set off that motion, the phonons' mean energy is 21 meV, and so the Huang–Rhys factor is 14. That makes the band 0.18 eV wide at half its height in the cold, and 0.29 eV at 300 K. The two states' parabolas cross 0.20 eV up, which is the classical barrier to capture without light. Any error in HSE06's gap passes into these energies. The two charges' structures weren't found in matching places and orientations, and copies that are alike in the crystal can differ in energy in this supercell at its one k-point. So the final state was relaxed again from its copy nearest the initial structure, and ended 0.07 eV higher. The relaxation above is to the state as first found, and is unsure by at least that difference, which is 25% of it. Stiff modes rule the phonons' mean energy, so the Huang–Rhys factor is a lower bound. This hybrid's light, as it's calculated here, wasn't checked against measurement."], "on DD-RSH-CAM": ["Our DFT code then relaxed the perfect cell and four of the defect's structures in DD-RSH-CAM, on the same lattice. The perfect cell's atoms hardly moved. The valence-band top is the perfect cell's highest level, moved by DD-RSH-CAM's step from its k-point to the true top, and the gap of 1.1 eV is DD-RSH-CAM's by our DFT code. DD-RSH-CAM's share of exact exchange falls from 100% at short range to 8% at long range, which is the inverse of the crystal's electronic permittivity, and is half way between at 0.4 Å.", "At each structure's end our DFT code searched for a lower electronic state, with the net spin free. The atoms were held in that search, so it can miss a state that is lower only once they have moved. For the states that count it found none more than 0.03 eV lower.", "With r²SCAN, VASP also relaxed the states that are stable or nearly so in a larger supercell, of 128 atoms whose images lie 15.4 Å apart, and corrected them likewise. That changed their energies by −0.27 eV at +1, −0.13 eV at 0 and −0.06 eV at −1. In that cell they and the perfect crystal were last relaxed with four k-points in place of one, which by itself changed their energies by up to 0.08 eV. DD-RSH-CAM wasn't run in that cell, and its energies at those charges are given the same changes. A still larger cell might move a level by up to as much again, either way. Any other charge takes the change of the nearest one that was repeated.", "As the Fermi level rises through the gap, the defect's charge goes from +1 to 0, then −1. (+1/0) lies 0.31 eV above the valence-band top and 0.78 eV below the conduction-band bottom. (0/−1) lies 0.82 eV above the valence-band top and 0.26 eV below the conduction-band bottom.", "Counting from the valence-band top, the study from r²SCAN's energies, in HSE06's gap of 1.1 eV, has (+1/0) at 0.33 eV; (0/−1) at 0.96 eV. That puts (+1/0) 0.81 eV and (0/−1) 0.18 eV below HSE06's conduction-band bottom. Not all of that study's levels are settled.", "At a charge of +1, it has 4 Si at 2.06 Å, where Si had 4 Si at 2.36 Å. At a charge of 0, with one unpaired electron and 43% of the atoms' spin on one Si, it has 3 Si at 1.87 Å, where Si had 4 Si at 2.36 Å (of which 1 Si is now 3.01 Å away), and lies 0.5 Å off the site. At a charge of −1, it has 3 Si at 1.85 Å, where Si had 4 Si at 2.36 Å (of which 1 Si is now 2.90 Å away), and lies 0.6 Å off the site.", "The defect's own relaxation in DD-RSH-CAM gained 0.00 eV at +1, 0.01 eV at 0 and 0.01 eV at −1.", "At a charge of +1 the defect can capture an electron from the conduction-band bottom, which frees 0.78 eV. Its luminescence isn't settled, since too much of its relaxation depends on how the final state lies in the supercell. The atoms then move, by 3.9 amu^½ Å in mass-weighted distance. Any error in DD-RSH-CAM's gap passes into these energies. The two charges' structures weren't found in matching places and orientations, and copies that are alike in the crystal can differ in energy in this supercell at its one k-point. So the final state was relaxed again from its copy nearest the initial structure, and ended 0.07 eV higher."]}, "run_times": ["HSE06 single point, with a search for lower states, in our DFT code (54 atoms): 107 s on 8 vCPUs (AMD EPYC).", "HSE06 relaxation, with a search for lower states, in our DFT code, 5 runs (54 atoms): 47 to 415 s each on 8 vCPUs (AMD EPYC, Intel Xeon).", "HSE06 band edges of the host in our DFT code (2 atoms): 5 s on 16 vCPUs (AMD EPYC).", "HSE06 relaxation, with a search for lower states, in our DFT code (54 atoms): 20 s on one H200.", "DD-RSH-CAM single point, with a search for lower states, in our DFT code (54 atoms): 137 s on 8 vCPUs (AMD EPYC).", "DD-RSH-CAM relaxation, with a search for lower states, in our DFT code, 5 runs (54 atoms): 57 to 761 s each on 8 vCPUs (AMD EPYC, Intel Xeon).", "DD-RSH-CAM band edges of the host in our DFT code (2 atoms): 7 s on 16 vCPUs (AMD EPYC).", "DD-RSH-CAM relaxation, with a search for lower states, in our DFT code (54 atoms): 18 s on one H200.", "HSE06 single point, with a search for lower states, in our DFT code (54 atoms): 15 s on one H200.", "DD-RSH-CAM single point, with a search for lower states, in our DFT code (54 atoms): 18 s on one H200.", "HSE06 single point of a reference in our DFT code, 2 runs (2 atoms): 8 to 13 s each on 8 vCPUs (AMD EPYC).", "r²SCAN single point, with a search for lower states, in our DFT code, 4 runs (54 atoms): 26 to 100 s each on 8 vCPUs (AMD EPYC, Intel Xeon).", "r²SCAN single point of a reference in our DFT code, 2 runs (2 atoms): 3 s each on 8 vCPUs (AMD EPYC).", "G₀W₀ of the host in our DFT code (2 atoms): 4 s on 32 vCPUs (AMD EPYC).", "G₀W₀ of a doped supercell in our DFT code (54 atoms): 54 s on 16 vCPUs (Intel Xeon)."]}